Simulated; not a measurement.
{"formula": "MgMn(CO3)2", "space_group": "R-3", "property": "phonon spectrum", "method": {"name": "harmonic phonons by finite displacements in r²SCAN+U", "program": "The DFT code for the forces and phonopy 4.13 for the interpolation, with our own scripts for the force constants and sums", "known_error": "In our tests of r²SCAN on magnetic insulators, mostly with a U, the highest optical frequency at Γ, without any longitudinal shift, was typically 1% from the measured one and at worst 35% (17 crystals), and the entropy, which lacks the spins' part, up to 22% too low (4)."}, "notes": ["The force constants are from frozen waves at 8 distinct wavevectors, on a superlattice that is at least 9 Å across.", "Its magnetic state has less symmetry than its space group, as has any distortion that comes with it, which can split modes, and where it makes two kinds of one named point, the softer is listed.", "The LO–TO splitting is from Born charges and ε∞ found by perturbation theory with PBEsol+U, on the crystal as relaxed in PBEsol+U, with a U of 3.9 eV on Mn, so the longitudinal modes and the highest frequency are less sure than the rest.", "The optical frequencies at Γ are without the shift of the longitudinal modes.", "On a superlattice under 10 Å across the displacements may be off by 5% or more, since it has few of the long waves on which they rest.", "The sums over the modes are given whether or not the crystal survives to each temperature, and leave out anharmonicity, thermal expansion and the spins' part.", "An instability between the calculated wavevectors could be missed, as could a weak one to a uniform strain.", "The Debye temperature is that of a Debye spectrum with the same mean frequency, and can lie far from the usual one, which rests on the sound waves.", "The dispersion's lines are in the reciprocal axes of the conventional cell, and run from Γ up to the wave that doubles the primitive cell. A point with * is interpolated, which is least sure for the lowest branches, and can make a real mode imaginary. At ζ = 0 the longitudinal modes have their shift for that direction. On a superlattice under 10 Å across, a low mode with * can be off by half or more, as one was in our test of HfVGe. The moments make some equivalent directions unlike. Each line is only one of those, and its indices don't say which.", "Wavevectors q are in the reciprocal axes of the conventional cell.", "The remaining notes are on the crystal's structure and ground state.", "In our tests on oxides of divalent Mn or Ni, the gap in r²SCAN with a U was mostly too narrow, by up to 1.8 eV.", "r²SCAN+U can choose the wrong magnetic order, or give one to a crystal that really has none."], "values": {"has_imaginary_modes": false, "highest_frequency_cm-1": 1576, "optical_frequencies_at_gamma_cm-1": [178, 179, 179, 202, 202, 244, 244, 280, 302, 313, 313, 352, 352, 366, 369, 725, 725, 732, 732, 855, 862, 1099, 1100, 1424, 1424, 1443, 1443], "highest_longitudinal_frequency_at_gamma_cm-1": 1576, "frequencies_at_zone_boundary_cm-1": {"q = (0, 0, 3/2)": [118, 118, 119, 119, 178, 202, 209, 209, 253, 262, 262, 286, 300, 300, 356, 356, 378, 441, 728, 728, 729, 729, 869, 873, 1099, 1100, 1430, 1430, 1436, 1436], "q = (0, 1/2, 1)": [126, 133, 150, 174, 180, 209, 225, 226, 233, 271, 277, 291, 320, 328, 338, 357, 363, 392, 710, 714, 727, 729, 858, 861, 1097, 1100, 1433, 1461, 1490, 1546], "q = (1/2, 0, 1/2)": [137, 139, 145, 174, 182, 184, 241, 246, 253, 254, 260, 301, 305, 310, 345, 353, 361, 381, 711, 714, 725, 730, 860, 860, 1098, 1099, 1450, 1459, 1523, 1529]}, "dispersion_cm-1": {"(ζ, 0, 0)": {"ζ = 0": [0, 0, 0, 178, 179, 197, 202, 202, 245, 256, 280, 302, 313, 313, 352, 366, 369, 440, 725, 725, 732, 735, 855, 862, 1099, 1100, 1424, 1443, 1443, 1576], "ζ = 3/4*": [94, 106, 147, 176, 182, 204, 215, 228, 239, 253, 280, 291, 307, 323, 344, 358, 381, 391, 716, 724, 725, 731, 862, 863, 1097, 1098, 1433, 1455, 1490, 1491], "ζ = 3/2": [126, 133, 150, 174, 180, 209, 225, 226, 233, 271, 277, 291, 320, 328, 338, 357, 363, 392, 710, 714, 727, 729, 858, 861, 1097, 1100, 1433, 1461, 1490, 1546]}, "(ζ, ζ, 0)": {"ζ = 0": [0, 0, 0, 178, 179, 197, 202, 202, 245, 256, 280, 302, 313, 313, 352, 366, 369, 440, 725, 725, 732, 735, 855, 862, 1099, 1100, 1424, 1443, 1443, 1576], "ζ = 1/3*": [141, 148, 150, 164, 185, 202, 230, 241, 246, 265, 277, 290, 305, 320, 334, 357, 369, 372, 715, 717, 718, 725, 860, 860, 1099, 1100, 1455, 1462, 1517, 1525], "ζ = 1/2": [126, 133, 150, 174, 180, 209, 225, 226, 233, 271, 277, 291, 320, 328, 338, 357, 363, 392, 710, 714, 727, 729, 858, 861, 1097, 1100, 1433, 1461, 1490, 1546]}, "(0, 0, ζ)": {"ζ = 0": [0, 0, 0, 179, 179, 202, 202, 227, 244, 245, 280, 304, 313, 313, 352, 352, 369, 444, 725, 725, 732, 732, 862, 875, 1099, 1100, 1424, 1424, 1443, 1443], "ζ = 3/4*": [62, 62, 103, 164, 164, 202, 202, 228, 255, 255, 266, 294, 307, 307, 355, 355, 374, 443, 726, 726, 731, 731, 865, 875, 1099, 1100, 1426, 1426, 1440, 1440], "ζ = 3/2": [118, 118, 119, 119, 178, 202, 209, 209, 253, 262, 262, 286, 300, 300, 356, 356, 378, 441, 728, 728, 729, 729, 869, 873, 1099, 1100, 1430, 1430, 1436, 1436]}}, "density_of_states": {"bin_width_cm-1": 100, "percent_of_modes": [2, 17, 22, 19, 1, 0, 0, 13, 7, 0, 6, 1, 0, 0, 9, 4]}, "mean_frequency_cm-1": 575, "mean_frequency_by_element_cm-1": {"Mg": 312, "Mn": 182, "C": 1025, "O": 535}, "debye_temperature_of_the_mean_frequency_K": 1104, "widest_gap_cm-1": 322, "branch_groups": [{"branches": 18, "range_cm-1": [0, 444], "kinetic_energy_percent": {"O": 60, "Mn": 17, "Mg": 17}}, {"branches": 4, "range_cm-1": [710, 735], "kinetic_energy_percent": {"O": 93}}, {"branches": 2, "range_cm-1": [855, 875], "kinetic_energy_percent": {"C": 77, "O": 23}}, {"branches": 2, "range_cm-1": [1097, 1101], "kinetic_energy_percent": {"O": 100}}, {"branches": 4, "range_cm-1": [1423, 1576], "kinetic_energy_percent": {"C": 73, "O": 27}}], "zero_point_energy_meV_per_atom": 107.0, "vibrational_free_energy_meV_per_atom": {"50 K": 107, "100 K": 106, "200 K": 100, "298 K": 88, "600 K": 21, "1000 K": -117}, "vibrational_entropy_J_per_K_mol_atoms": {"50 K": 0.5, "100 K": 3.0, "200 K": 9.2, "298 K": 14.7, "600 K": 27.3, "1000 K": 38.4}, "isochoric_heat_capacity_J_per_K_mol_atoms": {"50 K": 1.5, "100 K": 6.1, "200 K": 12.0, "298 K": 15.3, "600 K": 20.5, "1000 K": 23.0}, "isochoric_specific_heat_at_298_K_J_per_g_K": 0.766, "mean_on_site_force_constant_N_per_m": {"Mg": 156, "Mn": 129, "C": 915, "O": 408}, "rms_displacement_along_one_axis_at_298_K_Å": {"Mg": 0.077, "Mn": 0.081, "C": 0.073, "O": 0.086}, "rms_displacement_along_one_axis_at_0_K_Å": {"Mg": 0.051, "Mn": 0.044, "C": 0.049, "O": 0.057}, "rms_displacement_by_axis_at_298_K_Å": {"Mg": {"c": 0.081, "perpendicular to c": 0.075}, "Mn": {"c": 0.083, "perpendicular to c": 0.079}, "C": {"c": 0.078, "perpendicular to c": 0.07}, "O": {"c": 0.098, "perpendicular to c": 0.079}}}, "structure": {"cell": {"a": 4.71, "c": 15.28}, "sites": [["Mg", "3a", 0, 0, 0], ["Mn", "3b", 0, 0, 0.5], ["C", "6c", 0, 0, 0.2529], ["O", "18f", 0.0135, 0.2793, 0.7474]], "relaxed_in": "r²SCAN+U (U = 1.7 eV on Mn)", "starting_structure": "a calculated one from the Materials Project"}, "ground_state": {"method": "r²SCAN+U", "program": "dft", "energy_above_hull_meV_per_atom": 0, "magnetic_order": "antiferromagnetic"}, "notes_on_the_results": {"notes": ["The zone's boundary is listed only where a wave doubles the cell. The softest mode there has 64% of its kinetic energy on O, 20% on Mg and 15% on C, and moves the atoms mostly perpendicular to c. Mg moves furthest.", "The forces are those of its calculated antiferromagnetic order at 0 K."]}, "run_times": {"this_property": ["r²SCAN+U single point, 151 runs (spin-polarised): from 6 s (20 atoms, 48 k-points) to 25 s (40 atoms, 24 k-points) on 16 vCPUs, summing to 35 min.", "PBEsol+U single point (20 atoms, 48 k-points, spin-polarised): 17 s on 4 vCPUs (AMD EPYC).", "PBEsol+U single point (20 atoms, 216 k-points, spin-polarised): 18 s on 16 vCPUs (AMD EPYC).", "PBEsol+U relaxation (20 atoms, 48 k-points, spin-polarised, 6 steps): 17 s on 16 vCPUs (AMD EPYC).", "PBEsol+U single point with band energies, 3 runs (20 atoms, 216 k-points, spin-polarised): from 18 s (bands at 15 k-points) to 33 s (bands at 188 k-points) on 16 vCPUs (AMD EPYC), summing to 72 s.", "PBEsol+U DFPT permittivity and Born charges with their ground state (20 atoms, 48 k-points, spin-polarised): 2.1 min on 16 vCPUs (AMD EPYC).", "phonopy, phonon spectrum and thermal properties from given force constants (10 atoms): 7 s on 4 vCPUs (AMD EPYC).", "phonopy, phonon density of states from given force constants (10 atoms): 3 s on 4 vCPUs (AMD EPYC).", "phonopy, phonon dispersion from given force constants (10 atoms): 2 s on 4 vCPUs (AMD EPYC).", "Together these used 10 vCPU-hours."]}}